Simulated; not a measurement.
{"formula": "BP", "space_group": "F-43m", "property": "relaxed structure and ground state", "method": {"name": "r²SCANh", "program": "dft", "in_general": "The crystal is relaxed with density functional theory in a plane-wave PAW code, using r²SCANh, a hybrid of r²SCAN with a tenth of exact exchange, with spin. DFT starts from a learned potential's guess (PET-MAD or PET-OMat) where that lies near the starting structure, and from the starting structure too where the guess goes far. A few collinear magnetic orders are tried wherever a moment survives, and the relaxation keeps the starting symmetry unless such an order lowers it. All this is at 0 K, for perfectly ordered crystals, without zero-point energy, spin–orbit coupling, a Hubbard U or long-range dispersion forces. Here r²SCAN relaxes each crystal first and searches its magnetic orders. r²SCANh then relaxes it again on a coarser k-mesh, and its energy is corrected to the usual mesh by the change that r²SCAN shows between the two. That leaves an error of about 2 meV per atom in an insulator, and up to 20 in a metal. Where both functionals give a crystal no moments and a gap of over 0.15 eV, and r²SCAN shows that the coarser mesh displaces its structure, that is corrected in the same way."}, "values": {"volume_Å3_per_atom": 11.62, "density_g_per_cm3": 2.99, "formation_energy_eV_per_atom": -0.498, "band_gap_eV": 1.92, "least_direct_gap_eV": 4.19, "magnetic_order": "none"}, "structure": {"cell": {"a": 4.53}, "sites": [["B", "4a", 0, 0, 0], ["P", "4c", 0.25, 0.25, 0.25]], "relaxed_in": "r²SCANh", "starting_structure": "a measured one from the Crystallography Open Database", "before_relaxation": {"space_group": "F-43m", "cell": {"a": 4.55}, "sites": [["B", "4a", 0, 0, 0], ["P", "4c", 0.25, 0.25, 0.25]]}}, "measured": ["Measured at an unlisted temperature: a = 4.538 Å (Wyckoff, Crystal Structures, volume 1, 1963; COD 9008835). The relaxed volume is 0.5% smaller.", "The calculation began from the structure of COD 1541726 (Nature (London) 179, 1075, 1957)."], "notes_on_the_results": {"notes": ["Relaxed BP: space group F-43m, 2 atoms in the primitive cell, 11.62 Å³ per atom, 2.99 g/cm³", "Neighbours: B has 4 P at 1.96 Å. P has 4 B at 1.96 Å.", "Formation energy: −0.498 eV per atom, from α-rhombohedral B (space group R-3m) and black P (space group Cmce; measured enthalpies start from red P or else from white P, which lies higher).", "Magnetism: no moments.", "r²SCAN had relaxed the crystal to 11.67 Å³ per atom.", "Band gap (r²SCANh): 1.92 eV, indirect, from Γ to a point near k = (0.83, 0, 0). The least direct gap is 4.19 eV, at Γ. On this structure r²SCAN's gap is 1.40 eV, and its least direct gap is 3.61 eV. Here k is in the reciprocal axes of the conventional cell."]}, "run_times": {"this_calculation": ["r²SCAN single point, 4 runs (2 atoms): from 1 s (12×12×12 k-mesh) to 2 s (7×7×7 k-mesh, spin-polarised) on 4 vCPUs (Intel Xeon), summing to 5 s.", "r²SCAN relaxation (2 atoms, 7×7×7 k-mesh, 4 steps): 2 s on 4 vCPUs (Intel Xeon 6975P-C).", "r²SCANh relaxation (2 atoms, 6×6×6 k-mesh, 4 steps): 13 s on 16 vCPUs (Intel Xeon).", "r²SCAN single point with band energies, 2 runs (2 atoms, 7×7×7 k-mesh): 1 s (bands at 97 k-points) and 1 s (bands at 13 k-points) on 4 vCPUs (Intel Xeon).", "r²SCANh single point with band energies (2 atoms, 9×9×9 k-mesh, bands at 2 k-points): 9 s on 16 vCPUs (Intel Xeon).", "Together these used 6.5 vCPU-minutes."]}}